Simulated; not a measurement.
{"formula": "Nb3Se2S4", "space_group": "P3m1", "property": "magnetic ground state among collinear orders", "method": {"name": "r²SCAN+rVV10", "program": "dft", "known_error": "On metals with no moment on V to Ni or in an f shell in our tests, it told rightly whether a magnet has a net moment or is an antiferromagnet in 4 of 7, gave moments to 7 of 18 that have no magnetic order, and made weak magnets' moments several times too large. Its competing phases and elements may have used any of our builds. Put on one zero, their energies agreed within 0.13 meV per atom in nine of ten, but about one magnetic run in fifty ended in another state."}, "notes": ["The moments are spins alone, and a site's is that within a sphere whose radius is about 0.4 of its atom's shortest bond.", "A label such as Nb1 counts that element's sites, in the structure's order.", "r²SCAN+rVV10 can give a metal moments that are too large, or that the real one lacks, and can choose the wrong order."], "caution": "Some of these results are doubtful; see the notes after them.", "values": {"magnetic_order": "ferromagnetic", "kind_of_order_is_decided_in_this_method": false, "net_moment_μB_per_formula_unit": 2.55, "magnetisation_T": 0.16, "site_moments_μB": {"Nb1": 0.53, "Nb2": 0.44, "Nb3": 0.45}, "spin_polarisation_at_fermi_level_percent": -56, "list_of_orders": [{"order": "parallel spins", "energy_meV_per_magnetic_atom": 0}, {"order": "spins opposed in none of the Nb2–Nb3 pairs at 6.41 Å, none of the Nb1–Nb3 pairs at 6.64 Å and all of the Nb1–Nb2 pairs at 6.84 Å", "energy_meV_per_magnetic_atom": 1.1}, {"order": "spins opposed in none of the Nb2–Nb3 pairs at 6.41 Å, all of the Nb1–Nb3 pairs at 6.64 Å and none of the Nb1–Nb2 pairs at 6.84 Å", "energy_meV_per_magnetic_atom": 1.5}]}, "structure": {"cell": {"a": 3.384, "c": 19.312}, "sites": [["Nb", "1a", 0, 0, 0], ["Nb", "1a", 0, 0, 0.3546], ["Nb", "1b", "1/3", "2/3", 0.6712], ["Se", "1b", "1/3", "2/3", 0.0879], ["Se", "1b", "1/3", "2/3", 0.9121], ["S", "1a", 0, 0, 0.5912], ["S", "1a", 0, 0, 0.7515], ["S", "1b", "1/3", "2/3", 0.2744], ["S", "1b", "1/3", "2/3", 0.4346]], "relaxed_in": "r²SCAN+rVV10", "starting_structure": "a calculated one from the Alexandria database"}, "ground_state": {"method": "r²SCAN+rVV10", "program": "dft", "energy_above_hull_meV_per_atom": 31}, "notes_on_the_results": {"notes": ["By their coarse meshes of k-points, the list's energies can be several meV off.", "The polarisation is averaged over about 0.1 eV, and is negative since it favours the minority spin.", "The magnetic order is undecided, since the lowest states are too close to rank with confidence. One of them has opposed spins and no net moment, and the values are for another.", "This is the lowest state found from 23 collinear starts. The list's distances and energies, per Nb, are from rougher runs with fewer k-points, on the structure relaxed from parallel spins. With the two compared states relaxed and with the full k-points, the best other state lies 0.2 meV per Nb higher. The list leaves out further states, from +1.7 up.", "It isn't a half-metal: the minority spin has a gap of 0.25 eV, but the Fermi level lies 0.14 eV above it."]}}